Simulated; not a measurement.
{"formula": "Ba5Ag2F12", "space_group": "C2/m", "property": "electric field gradients and quadrupole couplings", "method": {"name": "r²SCAN", "program": "dft", "known_error": "In our tests on 74 crystals, 83 quadrupole couplings of various elements lay typically 10% from the measured ones, and within 25% four times in five, though small ones can be far off."}, "notes": ["The gradients are for atoms at rest. Vzz is the tensor's principal value of largest size. A coupling is the size of eQVzz/h, for the isotope's tabulated quadrupole moment Q (Stone, IAEA, INDC(NDS)-0833, 2021). A site's number counts its element's sites in the structure's order.", "The remaining notes are on the crystal's structure and ground state.", "r²SCAN puts Cu's and Ag's filled d levels too high, so such a compound's gap is typically 1 to 2 eV too narrow, and can close."], "structure": {"cell": {"a": 13.906, "b": 6.626, "c": 8.566, "beta": 106.61}, "sites": [["Ag", "4g", 0, 0.2127, 0], ["Ba", "2c", 0, 0, 0.5], ["Ba", "4i", 0.3029, 0, 0.1599], ["Ba", "4i", 0.3223, 0, 0.6556], ["F", "4i", 0.06, 0, 0.2462], ["F", "4i", 0.492, 0, 0.2121], ["F", "8j", 0.1598, 0.2469, 0.5835], ["F", "8j", 0.1735, 0.2858, 0.0849]], "relaxed_in": "r²SCAN", "starting_structure": "a calculated one from the Alexandria database"}, "values": {"sites": {"Ag": {"Vzz_1e21_V_per_m2": -5.96, "asymmetry": 0.24}, "Ba1": {"Vzz_1e21_V_per_m2": -19.6, "asymmetry": 0.32, "Vzz_axis": "at 29° to its shortest bond (to F)", "isotope": "137Ba", "quadrupole_coupling_size_MHz": 112, "highest_NQR_line_MHz": 56.9}, "Ba2": {"Vzz_1e21_V_per_m2": 1.7, "asymmetry": 0.22, "Vzz_axis": "along c", "isotope": "137Ba", "quadrupole_coupling_size_MHz": 9.73, "highest_NQR_line_MHz": 4.9}, "Ba3": {"Vzz_1e21_V_per_m2": 5.52, "asymmetry": 0.58, "Vzz_axis": "along b", "isotope": "137Ba", "quadrupole_coupling_size_MHz": 31.5, "highest_NQR_line_MHz": 16.6}, "F1": {"Vzz_1e21_V_per_m2": 3.23, "asymmetry": 0.73}, "F2": {"Vzz_1e21_V_per_m2": -1.56, "asymmetry": 0.06}, "F3": {"Vzz_1e21_V_per_m2": -0.65, "asymmetry": 0.65}, "F4": {"Vzz_1e21_V_per_m2": 3.31, "asymmetry": 0.32}}}, "ground_state": {"method": "r²SCAN", "program": "dft", "energy_above_hull_meV_per_atom": 97, "magnetic_order": "none"}, "run_times": {"this_property": ["r²SCAN single point with electric field gradients (19 atoms, 120 k-points): 10 s on 16 vCPUs (AMD EPYC)."]}}